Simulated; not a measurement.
{"series": "The Ca–Si system: Hall coefficients", "what_changes": "the structure, and the share of Si where the formulas differ", "about": "These values are gathered from the members' own records, and the series may have further members that aren't given here. A pair of members is compared in the methods that have both. The methods disagree on it if two put it in opposite orders, each by more than any stated margin, and it's otherwise too close to tell if one is within that margin. Signs are counted likewise. A percentage is null where the mean size is within the margin. Agreement between methods doesn't show that they're right.", "quantities": [{"quantity": "the mean weak-field Hall coefficient at 295 K, for equal mean free paths, in 1e-10 m³/C", "methods_and_checks": ["Plane-wave PAW DFT, on perfect crystals at zero pressure, some of which may really be disordered, or stable only at another pressure or temperature. The main method is r²SCAN. Every method takes the main one's 0 K lattice. The transport is semiclassical, and the scattering isn't calculated: all states are assumed to have equal paths. The mean is a third of the Hall tensor's trace, and is negative for electrons. Our Hall coefficients missed their lab check, which was fixed beforehand for equal paths. In 15 nonmagnetic compounds at room temperature, two of them silicides and none an aluminide, the main method's differed from the measured ones by a median 59%, with one sign wrong, and 5 of 14 elements' signs were wrong too. For equal times the compounds' differed by 57%, with no sign wrong. With the phonons' own scattering they differed by 39%, with no sign wrong, in the 14 that gave a value. Most of the measurements are of films or were read off figures, and three doubtful ones were left out. Other studies of three of our worst misses, which we looked for only afterwards, differ from those used by up to tenfold and lie nearer to ours, so these figures may overstate our errors up to twofold."], "members": [{"member": "Ca5Si3 (I4/mcm)", "note": "In r²SCAN the search found a spin-polarised state 0.1 meV an atom lower, with next to no net moment on any atom. It wasn't taken, so the values are those of the state without spin. r²SCAN tends to overstate metals' magnetism, so the real crystal may have no such state. In LAK and HSE06 its Fermi surface is small, so a slight shift of its bands or slight doping could change these values greatly. The mean Hall coefficient's sign depends on the scattering: r²SCAN's for equal paths is the opposite of that for equal times, and so may be wrong. In r²SCAN its bands' parts of the mean Hall coefficient for equal paths nearly cancel, so unequal scattering could change even its sign.", "r²SCAN": 2.83, "PBEsol": 8.53, "LAK": -36.8, "HSE06": -7.55}, {"member": "CaSi (Cmcm)", "note": "The mean Hall coefficient's sign depends on the scattering: r²SCAN's for equal paths is the opposite of that for equal times, and so may be wrong. In r²SCAN its bands' parts of the mean Hall coefficient for equal paths nearly cancel, so unequal scattering could change even its sign. In r²SCAN its ρλ differs 2.5-fold between directions, so a polycrystal's Hall coefficient can lie far from this mean.", "r²SCAN": -2.68, "PBEsol": -2.68, "LAK": -2.15, "HSE06": -2.63}, {"member": "CaSi2 (I4_1/amd)", "note": "In r²SCAN its bands' parts of the mean Hall coefficient for equal paths nearly cancel, so unequal scattering could change even its sign.", "r²SCAN": 1.24, "PBEsol": 0.986, "LAK": 1.48, "HSE06": 1.31}, {"member": "CaSi2 (P-3m1)", "note": "The mean Hall coefficient's sign depends on the scattering: r²SCAN's for equal paths is the opposite of that for the phonons' own scattering in r²SCAN and RPBE, and so may be wrong.", "r²SCAN": -7.91, "PBEsol": -5.79, "LAK": -10.5, "HSE06": -9.21}, {"member": "CaSi2 (R-3m)", "note": "In r²SCAN its bands' parts of the mean Hall coefficient for equal paths nearly cancel, so unequal scattering could change even its sign. In r²SCAN its ρλ differs 2.1-fold between directions, so a polycrystal's Hall coefficient can lie far from this mean.", "r²SCAN": 0.577, "PBEsol": 0.955, "LAK": -0.601, "HSE06": -0.031}], "agreement": {"margin": 0.05, "all methods": {"on_each_member's_sign": {"agree": 3, "disagree": 2}, "on_each_pair's_order": {"agree": 5, "disagree": 4, "too_close_to_tell": 1}}, "PBEsol against r²SCAN": {"on_each_member's_sign": {"agree": 5, "disagree": 0}, "on_each_pair's_order": {"agree": 9, "disagree": 0, "too_close_to_tell": 1}, "mean_difference": 1.59, "mean_absolute_difference_as_percent_of_the_mean_size": 55.5, "mean_absolute_difference_in_changes_between_members_as_percent_of_their_mean_size": 55.2}, "LAK against r²SCAN": {"on_each_member's_sign": {"agree": 3, "disagree": 2}, "on_each_pair's_order": {"agree": 6, "disagree": 4}, "mean_difference": -8.53, "mean_absolute_difference_as_percent_of_the_mean_size": 289.9, "mean_absolute_difference_in_changes_between_members_as_percent_of_their_mean_size": 327.4}, "HSE06 against r²SCAN": {"on_each_member's_sign": {"agree": 3, "disagree": 1, "too_close_to_tell": 1}, "on_each_pair's_order": {"agree": 7, "disagree": 3}, "mean_difference": -2.43, "mean_absolute_difference_as_percent_of_the_mean_size": 81.4, "mean_absolute_difference_in_changes_between_members_as_percent_of_their_mean_size": 87.6}}}, {"quantity": "the mean weak-field Hall coefficient at 295 K, for equal relaxation times, in 1e-10 m³/C", "methods_and_checks": ["Plane-wave PAW DFT, on perfect crystals at zero pressure, some of which may really be disordered, or stable only at another pressure or temperature. The main method is r²SCAN. Every method takes the main one's 0 K lattice. The transport is semiclassical, and the scattering isn't calculated: all states are assumed to have equal times. The mean is a third of the Hall tensor's trace, and is negative for electrons. Our Hall coefficients missed their lab check, which was fixed beforehand for equal paths. In 15 nonmagnetic compounds at room temperature, two of them silicides and none an aluminide, the main method's differed from the measured ones by a median 59%, with one sign wrong, and 5 of 14 elements' signs were wrong too. For equal times the compounds' differed by 57%, with no sign wrong. With the phonons' own scattering they differed by 39%, with no sign wrong, in the 14 that gave a value. Most of the measurements are of films or were read off figures, and three doubtful ones were left out. Other studies of three of our worst misses, which we looked for only afterwards, differ from those used by up to tenfold and lie nearer to ours, so these figures may overstate our errors up to twofold."], "members": [{"member": "Ca5Si3 (I4/mcm)", "note": "In r²SCAN the search found a spin-polarised state 0.1 meV an atom lower, with next to no net moment on any atom. It wasn't taken, so the values are those of the state without spin. r²SCAN tends to overstate metals' magnetism, so the real crystal may have no such state. In LAK and HSE06 its Fermi surface is small, so a slight shift of its bands or slight doping could change these values greatly. The mean Hall coefficient's sign depends on the scattering: r²SCAN's for equal paths is the opposite of that for equal times, and so may be wrong. In r²SCAN its bands' parts of the mean Hall coefficient for equal paths nearly cancel, so unequal scattering could change even its sign.", "r²SCAN": -165.0, "PBEsol": -71.8, "LAK": -309.0, "HSE06": -266.0}, {"member": "CaSi (Cmcm)", "note": "The mean Hall coefficient's sign depends on the scattering: r²SCAN's for equal paths is the opposite of that for equal times, and so may be wrong. In r²SCAN its bands' parts of the mean Hall coefficient for equal paths nearly cancel, so unequal scattering could change even its sign. In r²SCAN its ρλ differs 2.5-fold between directions, so a polycrystal's Hall coefficient can lie far from this mean.", "r²SCAN": 5.23, "PBEsol": 3.25, "LAK": 8.22, "HSE06": 5.6}, {"member": "CaSi2 (I4_1/amd)", "note": "In r²SCAN its bands' parts of the mean Hall coefficient for equal paths nearly cancel, so unequal scattering could change even its sign.", "r²SCAN": 2.08, "PBEsol": 1.64, "LAK": 2.45, "HSE06": 2.22}, {"member": "CaSi2 (P-3m1)", "note": "The mean Hall coefficient's sign depends on the scattering: r²SCAN's for equal paths is the opposite of that for the phonons' own scattering in r²SCAN and RPBE, and so may be wrong.", "r²SCAN": -3.25, "PBEsol": -3.12, "LAK": -2.85, "HSE06": -1.69}, {"member": "CaSi2 (R-3m)", "note": "In r²SCAN its bands' parts of the mean Hall coefficient for equal paths nearly cancel, so unequal scattering could change even its sign. In r²SCAN its ρλ differs 2.1-fold between directions, so a polycrystal's Hall coefficient can lie far from this mean.", "r²SCAN": 4.11, "PBEsol": 2.12, "LAK": 7.25, "HSE06": 6.27}], "agreement": {"margin": 0.05, "all methods": {"on_each_member's_sign": {"agree": 5, "disagree": 0}, "on_each_pair's_order": {"agree": 9, "disagree": 1}}, "PBEsol against r²SCAN": {"on_each_member's_sign": {"agree": 5, "disagree": 0}, "on_each_pair's_order": {"agree": 10, "disagree": 0}, "mean_difference": 17.8, "mean_absolute_difference_as_percent_of_the_mean_size": 54.4, "mean_absolute_difference_in_changes_between_members_as_percent_of_their_mean_size": 55.3}, "LAK against r²SCAN": {"on_each_member's_sign": {"agree": 5, "disagree": 0}, "on_each_pair's_order": {"agree": 10, "disagree": 0}, "mean_difference": -27.4, "mean_absolute_difference_as_percent_of_the_mean_size": 84.0, "mean_absolute_difference_in_changes_between_members_as_percent_of_their_mean_size": 85.4}, "HSE06 against r²SCAN": {"on_each_member's_sign": {"agree": 5, "disagree": 0}, "on_each_pair's_order": {"agree": 9, "disagree": 1}, "mean_difference": -19.4, "mean_absolute_difference_as_percent_of_the_mean_size": 58.6, "mean_absolute_difference_in_changes_between_members_as_percent_of_their_mean_size": 59.7}}}, {"quantity": "the transverse magnetoresistance at 295 K, in 10 T and for a path of 10 nm, in %", "methods_and_checks": ["Plane-wave PAW DFT, on perfect crystals at zero pressure, some of which may really be disordered, or stable only at another pressure or temperature. The main method is r²SCAN. Every method takes the main one's 0 K lattice. The transport is semiclassical, and the scattering isn't calculated: all states are assumed to have equal paths. It's a mean over three axes at right angles, and has no lab check."], "members": [{"member": "Ca5Si3 (I4/mcm)", "note": "In r²SCAN the search found a spin-polarised state 0.1 meV an atom lower, with next to no net moment on any atom. It wasn't taken, so the values are those of the state without spin. r²SCAN tends to overstate metals' magnetism, so the real crystal may have no such state. In LAK and HSE06 its Fermi surface is small, so a slight shift of its bands or slight doping could change these values greatly.", "r²SCAN": 2.6, "PBEsol": 2.9, "LAK": 2.7, "HSE06": 2.5}, {"member": "CaSi (Cmcm)", "r²SCAN": 0.71, "PBEsol": 0.69, "LAK": 0.77, "HSE06": 0.68}, {"member": "CaSi2 (I4_1/amd)", "r²SCAN": 2.3, "PBEsol": 2.4, "LAK": 2.2, "HSE06": 2.4}, {"member": "CaSi2 (P-3m1)", "r²SCAN": 0.74, "PBEsol": 0.73, "LAK": 0.77, "HSE06": 0.77}, {"member": "CaSi2 (R-3m)", "r²SCAN": 0.52, "PBEsol": 0.47, "LAK": 0.6, "HSE06": 0.56}], "agreement": {"margin": 0.01, "all methods": {"on_each_member's_sign": {"agree": 5, "disagree": 0}, "on_each_pair's_order": {"agree": 9, "disagree": 0, "too_close_to_tell": 1}}, "PBEsol against r²SCAN": {"on_each_member's_sign": {"agree": 5, "disagree": 0}, "on_each_pair's_order": {"agree": 10, "disagree": 0}, "mean_difference": 0.064, "mean_absolute_difference_as_percent_of_the_mean_size": 7.0, "mean_absolute_difference_in_changes_between_members_as_percent_of_their_mean_size": 14.3}, "LAK against r²SCAN": {"on_each_member's_sign": {"agree": 5, "disagree": 0}, "on_each_pair's_order": {"agree": 9, "disagree": 0, "too_close_to_tell": 1}, "mean_difference": 0.034, "mean_absolute_difference_as_percent_of_the_mean_size": 5.4, "mean_absolute_difference_in_changes_between_members_as_percent_of_their_mean_size": 7.8}, "HSE06 against r²SCAN": {"on_each_member's_sign": {"agree": 5, "disagree": 0}, "on_each_pair's_order": {"agree": 10, "disagree": 0}, "mean_difference": 0.008, "mean_absolute_difference_as_percent_of_the_mean_size": 4.4, "mean_absolute_difference_in_changes_between_members_as_percent_of_their_mean_size": 8.2}}}, {"quantity": "the mean weak-field Hall coefficient at 295 K, for the phonons' own scattering, in 1e-10 m³/C", "methods_and_checks": ["Plane-wave PAW DFT, on perfect crystals at zero pressure, some of which may really be disordered, or stable only at another pressure or temperature. The main method is r²SCAN. The linearised Boltzmann equation was solved at 295 K, at each functional's own 0 K lattice and without spin–orbit coupling, with harmonic phonons and their couplings from density-functional perturbation theory. It leaves out thermal expansion, anharmonicity, defects and all other scattering. The mean is a third of the Hall tensor's trace, and is negative for electrons. Our Hall coefficients missed their lab check, which was fixed beforehand for equal paths. In 15 nonmagnetic compounds at room temperature, two of them silicides and none an aluminide, the main method's differed from the measured ones by a median 59%, with one sign wrong, and 5 of 14 elements' signs were wrong too. For equal times the compounds' differed by 57%, with no sign wrong. With the phonons' own scattering they differed by 39%, with no sign wrong, in the 14 that gave a value. Most of the measurements are of films or were read off figures, and three doubtful ones were left out. Other studies of three of our worst misses, which we looked for only afterwards, differ from those used by up to tenfold and lie nearer to ours, so these figures may overstate our errors up to twofold."], "members": [{"member": "CaSi (Cmcm)", "note": "In r²SCAN its ρλ differs 2.5-fold between directions, so a polycrystal's Hall coefficient can lie far from this mean.", "r²SCAN": -0.081, "PBEsol": -1.14, "RPBE": -1.44}, {"member": "CaSi2 (P-3m1)", "note": "With the phonons' scattering, the methods disagree on the mean Hall coefficient's sign.", "r²SCAN": 2.95, "PBEsol": -0.548, "RPBE": 3.26}], "agreement": {"margin": 0.05, "all methods": {"on_each_member's_sign": {"agree": 1, "disagree": 1}, "on_each_pair's_order": {"agree": 1, "disagree": 0}}, "PBEsol against r²SCAN": {"on_each_member's_sign": {"agree": 1, "disagree": 1}, "on_each_pair's_order": {"agree": 1, "disagree": 0}, "mean_difference": -2.28, "mean_absolute_difference_as_percent_of_the_mean_size": 150.3, "mean_absolute_difference_in_changes_between_members_as_percent_of_their_mean_size": 80.5}, "RPBE against r²SCAN": {"on_each_member's_sign": {"agree": 2, "disagree": 0}, "on_each_pair's_order": {"agree": 1, "disagree": 0}, "mean_difference": -0.525, "mean_absolute_difference_as_percent_of_the_mean_size": 55.1, "mean_absolute_difference_in_changes_between_members_as_percent_of_their_mean_size": 55.1}}}]}